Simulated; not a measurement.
{"formula": "La2MoO6", "space_group": "I-42m", "property": "Seebeck coefficient against doping and temperature", "of": {"carriers": "holes"}, "method": {"name": "Boltzmann equation at a constant relaxation time, on HSE06's bands with spin–orbit coupling, as our own script fitted them to its levels and r²SCAN's", "program": "The DFT code and BoltzTraP2 26.3.1", "known_error": "In our only tests with gaps over 1 eV in r²SCAN, on three oxides and TiCoSb, whose gaps reach 2.2 eV, it fell short of all 14 measured coefficients, typically by a third. Our checks add no k-points between the lines that a note describes, so a value can occasionally be off by several times what they show, above all where many bands cross near an edge, as in a supercell."}, "notes": ["Each mass is that of one parabolic band with as many holes and the same conductivity or Seebeck coefficient.", "While one sign of carrier conducts, the coefficient depends on how the relaxation time changes with energy, and not on its length. The second set of values has scattering in proportion to the density of states, which in doped crystals missed measurements by more, nearly always falling short, and sometimes had the wrong sign.", "Doping only moves the Fermi level in the static crystal's bands, which is crude at 10²¹ per cm³. Phonon drag and polarons are left out, and whether the crystal can be so doped or so heated isn't calculated.", "The remaining notes are on the crystal's structure and ground state.", "A real form can lie above another if it is made at high pressure or temperature. DFT can also misrank two forms, as r²SCAN puts rutile above anatase, and hcp Co above bcc.", "In a wide-gap oxide of Ti, V, Nb, Ta, Mo or W, the gap in r²SCAN is typically 0 to 15% below the measured edge of absorption, by our tests."], "caution": "Some of these results are doubtful; see the notes after them.", "structure": {"cell": {"a": 4.289, "c": 16.211}, "sites": [["La", "4e", 0, 0, 0.3202], ["Mo", "2a", 0, 0, 0], ["O", "4d", 0, 0.5, 0.25], ["O", "8i", 0.231, 0.231, 0.0662]], "relaxed_in": "r²SCAN", "starting_structure": "a calculated one from the Materials Project"}, "values": {"net_doping_per_cm3": [1e+18, 1e+19, 1e+20, 1e+21], "seebeck_coefficient_microvolt_per_K": {"300 K": [754, 556, 358, 163], "600 K": [809, 610, 412, 213], "900 K": [835, 636, 438, 238]}, "seebeck_coefficient_with_scattering_by_density_of_states_microvolt_per_K": {"300 K": [732, 534, 336, 143], "600 K": [795, 596, 398, 202], "900 K": [829, 630, 432, 234]}, "seebeck_coefficient_by_axis_microvolt_per_K": {"a": {"300 K": [755, 556, 358, 163], "600 K": [809, 610, 412, 213], "900 K": [834, 636, 437, 238]}, "c": {"300 K": [null, null, null, null], "600 K": [null, null, null, null], "900 K": [null, null, null, null]}}, "conductivity_over_relaxation_time_1e18_per_ohm_m_s": {"300 K": [0.012, 0.12, 1.2, 11], "600 K": [0.0099, 0.099, 0.99, 9.5], "900 K": [0.0083, 0.083, 0.83, 8.0]}, "conductivity_over_relaxation_time_by_axis_1e18_per_ohm_m_s": {"a": {"300 K": [0.018, 0.18, 1.8, 17], "600 K": [0.015, 0.15, 1.5, 14], "900 K": [0.012, 0.12, 1.2, 12]}, "c": {"300 K": [null, null, null, null], "600 K": [null, null, null, null], "900 K": [null, null, null, null]}}, "fermi_level_below_the_valence_band_top_eV": {"300 K": [-0.17, -0.11, -0.05, 0.02], "600 K": [-0.39, -0.27, -0.15, -0.02], "900 K": [-0.62, -0.44, -0.26, -0.07]}, "conductivity_mass_in_electron_masses": {"300 K": [2.4, 2.4, 2.4, 2.5], "600 K": [2.8, 2.8, 2.9, 3.0], "900 K": [3.4, 3.4, 3.4, 3.5]}, "seebeck_mass_in_electron_masses": {"300 K": [7.5, 7.5, 7.5, 6.9], "600 K": [5.7, 5.7, 5.7, 5.4], "900 K": [4.7, 4.7, 4.7, 4.4]}, "highest_power_factor_over_relaxation_time_1e10_W_per_m_K2_s": {"300 K": 30, "600 K": 43, "900 K": 45}, "doping_at_that_power_factor_per_cm3": {"300 K": 9e+20, "600 K": 1e+21, "900 K": 1e+21}, "seebeck_coefficient_at_that_power_factor_microvolt_per_K": {"300 K": 172, "600 K": 213, "900 K": 238}, "gap_of_these_bands_eV": 5.0}, "ground_state": {"method": "r²SCAN", "program": "dft", "energy_above_hull_meV_per_atom": 84, "magnetic_order": "none"}, "notes_on_the_results": {"notes": ["The bands are r²SCAN's, corrected by a fit to HSE06's own levels at 42 k-points. Near the edges the fit misses a point that is left out of it by about 2 meV, on average.", "The bands have a gap of 5.00 eV, against a gap of 3.97 eV in r²SCAN with spin–orbit coupling. HSE06 places f bands only roughly, so these results would be unreliable if the narrow f bands of La lay near a band edge, which this calculation doesn't tell.", "Within 0.3 eV of their top, the valence bands have maxima at a point near k = (0.28, 0.28, 0) (4 valleys), at the zone-boundary point k = (0, 0, 1) (one valley, 0.13 eV lower) and at the zone-boundary point k = (0.5, 0.5, 0.5) (one valley, with one spin, 0.22 eV lower). Here k is in the reciprocal axes of the conventional cell. Valleys with a barrier of under 15 meV between them count as one. Where the coupling parts the spins, a valley that is named for a point may lie beside it. Where two bands cross, the interpolation can make the crossing look like a valley.", "The sums count the calculated bands' states within 1.2 eV of the band edges, with BoltzTraP2's limit on the Fermi function's argument (fd._FD_XMAX) set to 60. For the second set, our script finds the mean squared velocity at each energy in bins of 0.005 meV, on up to eight randomly shifted k-meshes.", "BoltzTraP2 interpolated the bands from 314 k-points that symmetry leaves distinct, and misses further points near the edges by about 1 meV. The crystal's lattice planes lie up to 8.1 Å apart, so each k-point near a band edge was put on a line of 12 across the zone, at right angles to those planes. As a check, the sums were repeated with lines of half as many, and with a Fourier series that is smoother from one line to the next, each time with other random shifts. That changes the given tables of Seebeck coefficients and conductivities by 4% or less, with a coefficient's size taken as at least 86 μV/K and at most 500. The values along an axis are null wherever it conducts under 2% as well as the best, since the fit's errors of a few meV can exceed the bands' own dispersion along it.", "The values without an axis are for grains of all orientations side by side. It can conduct under 5% as well along c as it does at best, so the coefficient there is of little use.", "The highest power factor is sought among the dopings of 10¹⁷ to 10²¹ per cm³ that give the coefficient the carriers' own sign, and leave the Fermi level within 0.5 eV of the gap. At 600 and 900 K it is still rising at one of those limits.", "The remaining notes are on the crystal's structure and ground state.", "The crystal lies 84 meV per atom above another structure of this formula, one from the Materials Project in space group I4_1/acd."]}, "run_times": {"this_property": ["r²SCAN+SOC single point with band energies, 3 runs (9 atoms, 64 k-points): from 11 s (bands at 30 k-points) to 48 s (bands at 175 k-points) on 16 vCPUs, summing to 84 s.", "r²SCAN+SOC single point with band energies, 2 runs (9 atoms, 64 k-points): 18 s (bands at 4 k-points) and 22 s (bands at 12 k-points) on 4 vCPUs (AMD EPYC).", "Gaussian-process model of a hybrid's correction to the bands, 3 runs: 2 to 3 s each on 4 vCPUs (Intel Xeon), summing to 7 s.", "HSE06+SOC single point with band energies, 2 runs (9 atoms, 75 k-points, light settings): 2.0 min (bands at 12 k-points) and 2.1 min (bands at 18 k-points) on 16 vCPUs (AMD EPYC).", "BoltzTraP2, band interpolation and Boltzmann transport, 3 runs (9 atoms, 22 bands): from 29 s (161 irreducible k-points) to 32 s (314 irreducible k-points) on 4 vCPUs (AMD EPYC), summing to 92 s.", "BoltzTraP2, band interpolation and search for valleys (9 atoms, 22 bands, 145 irreducible k-points): 3 s on 4 vCPUs (AMD EPYC).", "Together these used 97 vCPU-minutes."]}}